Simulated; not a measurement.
{"material": "amorphous SiO₂/largely crystalline HfO₂ with an oxide layer of 75% Nb and 25% Y", "family": "dipole layers between amorphous silica and largely crystalline hafnia", "design": {"dopant": "Y", "codopant": "Nb", "share": 75}, "added_cations_1e14_per_cm2": {"Nb": 5.44, "Y": 1.81}, "method": "Learned potentials made this structure. NEP89 quenched the two films, and PET-MAD relaxed them, and then, with every mass set to 25 u, melted the middle of the stack at 5000 K, held it at 3200 K for 4.5 ps, cooled it to 1400 K in 9 ps and then to 100 K, and relaxed it. r²SCAN at 500 eV (PAW, Γ point, dipole correction) then relaxed it for up to 12 steps, towards 0.12 eV/Å. Atoms tagged 0 stayed where the potentials put them, and those tagged 2 moved as one body. The undoped stacks' and crystalline oxides' values were calculated beforehand in the DFT code, with the same PAW files. A threshold shift is the vacuum step of a blank, which is the same stack with a layer of HfO₂, less this stack's.", "check_against_measurements": "This method missed its check: for six elements, differences between mean shifts were 0.32 V off, where 0.25 was allowed and predicting no change gives 0.44. That supports a large change's direction, and not its size. The other quantities are unchecked. No measured shift was compared for Nb. Measured with Y alone, in other stacks: −0.14 V for 0.1 nm of its oxide, and −0.22 V for 0.7 nm (Zheng et al., IEEE Transactions on Electron Devices, 2022).", "limits": "There is no silicon channel, gate metal or fixed charge, and the layer was put at the interface by hand. The potentials have no explicit long-range electrostatics. PET-MAD's energies favour large dipoles more than r²SCAN's do, so it probably exaggerates differences between layers. The slab's free faces can set its gap. The melt's height is fixed by an assumed volume for each oxide, which the added thickness mostly repeats.", "note": "This is one small glass. Its step scatters from glass to glass by 0.6 to 1.2 V, depending on the layer, so only the mean of many is a prediction. A state's shares are as the DFT code divides it among the atoms, and another division would give other shares.", "zero_of_the_shifts": "The blank only adds HfO₂ to HfO₂, which should shift nothing, yet its vacuum step lies 0.26 ± 0.05 V from that of the stack with no layer, for an unknown cause. So the zero of these shifts is unsure by about that much, and those from the blank were mostly more negative than the measured ones. This layer's mean shift is negative from the blank and positive from the stack with no layer, so the calculation doesn't show which way it moves a threshold.", "threshold_shift_of_all_cells_V": {"mean": -0.268, "standard_error": 0.062, "cells": 126, "mean_from_the_stack_with_no_layer": 0.007}, "r2SCAN": {"vacuum_step_hafnia_less_silica_eV": 0.231, "slab_gap_eV": 3.409, "highest_filled_state_shares": {"O": 0.95, "Si": 0.0, "Hf": 0.05, "Nb": 0.0, "Y": 0.0}, "lowest_empty_state_shares": {"O": 0.59, "Si": 0.41, "Hf": 0.0, "Nb": 0.0, "Y": 0.0}, "threshold_shift_V": -1.875, "largest_force_left_eV_per_angstrom": 0.107, "dopants": {"Nb": {"effective_coordination_number": 4.62, "oxygen_bond_angstrom": 1.912, "share_of_its_oxygens_on_Si": 0.19, "share_of_its_oxygens_on_Hf": 0.54}, "Y": {"effective_coordination_number": 4.79, "oxygen_bond_angstrom": 2.228, "share_of_its_oxygens_on_Si": 0.38, "share_of_its_oxygens_on_Hf": 0.25}}, "Si_O_Si_bridges": 44, "oxygens_on_one_Si": 7, "O_O_bonds": 0}, "structure_from_the_learned_potentials": {"cell_angstrom": [10.5, 10.5, 29.0], "elements": "O Si Si O O Si Si O O Si O O Si O O O O O Si O O O O O O O O O Si O O Si O O O Si Si O O O Si O O O Si O O Si O O Si Si Si O Si O O O O Si O O Si Si Si O Si Si O O O O O O Hf O Hf Hf O O O O Hf Hf O Hf O O O O O O Hf Hf O O Hf Hf O O Hf O O Hf Hf O O O O Hf Hf O O Hf O O Hf O O O O O Hf O O Hf O Hf O Hf O O O O Hf O O O Hf O O O O Hf Nb O Nb O O Nb Nb Nb O O O O O O Y O O O Y O O O Nb O O O", "tags": "01110100000101101000111101010101000000001111011110100011100101011101100111221122212122111222121122112212222111121121112212121211122222121122112111111111111111111111111111", "positions_angstrom": [[0.079, 10.281, 7.369], [8.092, 3.124, 11.894], [7.074, 5.704, 10.443], [0.824, 3.433, 9.485], [1.404, 2.57, 7.166], [6.089, 3.573, 8.519], [5.028, 10.358, 6.734], [2.867, 2.865, 5.055], [10.083, 4.404, 7.389], [9.795, 4.608, 5.778], [2.537, 8.238, 8.138], [7.812, 4.636, 11.357], [1.362, 2.436, 5.544], [9.149, 8.94, 11.439], [4.828, 0.448, 10.738], [9.0, 10.304, 5.21], [7.937, 6.977, 9.995], [5.268, 10.115, 8.313], [1.043, 3.939, 7.965], [8.203, 4.44, 5.426], [8.742, 9.152, 8.878], [5.646, 6.036, 11.086], [1.356, 1.624, 11.338], [0.72, 8.756, 9.913], [4.459, 1.349, 6.43], [1.105, 9.676, 12.316], [0.972, 0.906, 5.154], [4.546, 8.23, 9.985], [0.024, 10.211, 5.732], [1.57, 4.809, 12.235], [4.045, 9.175, 6.201], [5.445, 1.926, 11.037], [6.815, 3.069, 7.21], [0.403, 8.743, 5.211], [2.076, 5.134, 7.57], [9.358, 0.05, 8.422], [3.682, 5.298, 7.792], [0.218, 3.483, 5.017], [10.279, 6.094, 5.328], [7.656, 1.917, 5.091], [4.328, 6.704, 10.482], [0.523, 7.176, 12.094], [7.075, 2.046, 11.195], [4.752, 2.632, 12.267], [0.621, 7.326, 5.951], [3.984, 5.548, 9.335], [3.244, 4.549, 14.478], [5.308, 9.662, 9.87], [6.782, 9.423, 10.424], [2.228, 7.192, 5.74], [0.236, 8.674, 11.482], [4.264, 2.882, 5.901], [7.805, 0.562, 5.955], [8.265, 0.832, 7.5], [0.201, 2.215, 10.418], [5.271, 2.678, 9.509], [6.735, 4.923, 8.993], [6.435, 10.212, 5.951], [4.238, 3.925, 7.159], [1.605, 6.187, 11.402], [4.31, 6.599, 7.039], [1.284, 6.292, 9.779], [3.308, 7.849, 6.749], [1.742, 4.382, 13.825], [1.162, 7.656, 8.831], [9.905, 1.082, 9.538], [7.058, 3.302, 5.639], [8.119, 8.572, 10.262], [3.132, 6.734, 11.543], [5.545, 3.432, 5.022], [0.199, 7.421, 7.535], [7.362, 2.043, 18.266], [4.435, 7.272, 20.178], [9.747, 5.527, 18.447], [4.23, 3.846, 22.457], [0.348, 3.848, 23.932], [5.738, 9.07, 19.831], [2.994, 7.396, 18.548], [5.646, 5.601, 21.974], [3.116, 5.596, 22.169], [2.79, 0.344, 23.98], [9.743, 3.828, 20.319], [6.894, 2.095, 23.558], [8.493, 7.208, 18.579], [8.367, 5.596, 22.17], [6.895, 9.094, 23.558], [5.716, 3.617, 15.363], [1.748, 0.265, 19.697], [2.044, 2.399, 18.319], [8.039, 7.344, 23.981], [5.599, 3.849, 23.929], [5.643, 2.098, 21.972], [0.704, 2.128, 19.88], [1.645, 9.093, 23.559], [9.59, 2.802, 11.448], [6.99, 7.391, 20.037], [1.645, 5.594, 23.56], [4.232, 7.346, 22.459], [6.247, 8.855, 14.968], [4.545, 5.418, 18.184], [1.645, 2.095, 23.558], [0.349, 0.348, 23.931], [0.741, 5.282, 14.72], [9.482, 3.846, 22.458], [9.481, 7.347, 22.458], [0.348, 7.35, 23.934], [0.394, 2.099, 21.974], [4.732, 0.299, 16.536], [9.772, 0.486, 20.285], [5.89, 5.607, 19.801], [0.618, 5.599, 19.902], [3.117, 9.095, 22.17], [2.097, 0.368, 16.689], [3.205, 3.92, 18.886], [8.04, 0.344, 23.98], [1.787, 3.902, 20.322], [3.252, 0.663, 18.25], [4.527, 3.915, 20.386], [2.79, 7.342, 23.982], [3.116, 2.097, 22.168], [9.249, 0.114, 16.838], [8.366, 9.096, 22.169], [0.557, 9.844, 16.233], [2.791, 3.845, 23.983], [9.73, 7.242, 20.308], [9.48, 0.346, 22.456], [4.558, 0.418, 20.299], [5.926, 2.02, 19.819], [7.003, 3.828, 20.023], [4.23, 0.346, 22.457], [5.598, 0.35, 23.93], [0.396, 5.6, 21.975], [8.367, 2.097, 22.168], [5.598, 7.349, 23.933], [0.513, 9.064, 19.824], [0.395, 9.099, 21.974], [9.247, 9.125, 18.774], [6.943, 7.653, 12.444], [6.895, 5.594, 23.559], [5.645, 9.099, 21.975], [1.749, 7.392, 20.163], [4.539, 2.305, 18.376], [8.041, 3.844, 23.982], [8.469, 3.884, 18.573], [7.407, 7.546, 14.092], [6.609, 8.685, 17.838], [5.267, 9.058, 16.556], [9.166, 8.273, 14.131], [6.367, 6.086, 15.064], [10.206, 6.912, 15.048], [1.472, 0.849, 13.17], [8.672, 0.592, 18.534], [8.424, 3.904, 16.405], [7.233, 5.588, 18.239], [1.073, 8.131, 15.266], [9.279, 7.218, 16.591], [8.588, 5.812, 14.198], [1.673, 2.765, 13.874], [4.11, 2.418, 14.277], [0.32, 0.4, 14.542], [3.986, 7.596, 16.515], [7.049, 0.159, 19.756], [4.541, 5.516, 15.953], [4.128, 9.205, 18.486], [2.043, 5.567, 18.313], [1.374, 8.61, 17.992], [7.475, 4.328, 14.957], [3.162, 0.542, 13.711], [9.829, 2.179, 18.399], [7.897, 3.137, 13.498]]}, "structure_after_r2SCAN": {"cell_angstrom": [10.5, 10.5, 29.0], "elements": "O Si Si O O Si Si O O Si O O Si O O O O O Si O O O O O O O O O Si O O Si O O O Si Si O O O Si O O O Si O O Si O O Si Si Si O Si O O O O Si O O Si Si Si O Si Si O O O O O O Hf O Hf Hf O O O O Hf Hf O Hf O O O O O O Hf Hf O O Hf Hf O O Hf O O Hf Hf O O O O Hf Hf O O Hf O O Hf O O O O O Hf O O Hf O Hf O Hf O O O O Hf O O O Hf O O O O Hf Nb O Nb O O Nb Nb Nb O O O O O O Y O O O Y O O O Nb O O O", "tags": "01110100000101101000111101010101000000001111011110100011100101011101100111221122212122111222121122112212222111121121112212121211122222121122112111111111111111111111111111", "positions_angstrom": [[0.079, 10.281, 7.369], [8.097, 3.155, 11.871], [7.082, 5.737, 10.412], [0.815, 3.446, 9.478], [1.404, 2.57, 7.166], [6.097, 3.604, 8.512], [5.028, 10.358, 6.734], [2.867, 2.865, 5.055], [10.083, 4.404, 7.389], [9.795, 4.608, 5.778], [2.537, 8.238, 8.138], [7.85, 4.651, 11.27], [1.362, 2.436, 5.544], [9.194, 9.026, 11.41], [4.826, 0.488, 10.735], [9.0, 10.304, 5.21], [7.939, 7.021, 9.995], [5.268, 10.115, 8.313], [1.043, 3.939, 7.965], [8.203, 4.44, 5.426], [8.749, 9.153, 8.872], [5.663, 6.05, 11.089], [1.404, 1.678, 11.309], [0.74, 8.782, 9.897], [4.459, 1.349, 6.43], [1.203, 9.724, 12.273], [0.972, 0.906, 5.154], [4.586, 8.25, 9.992], [0.024, 10.211, 5.732], [1.567, 4.844, 12.2], [4.045, 9.175, 6.201], [5.442, 1.969, 11.033], [6.815, 3.069, 7.21], [0.403, 8.743, 5.211], [2.076, 5.134, 7.57], [9.358, 0.05, 8.422], [3.682, 5.298, 7.792], [0.218, 3.483, 5.017], [10.279, 6.094, 5.328], [7.656, 1.917, 5.091], [4.344, 6.727, 10.484], [0.541, 7.231, 12.071], [7.074, 2.073, 11.19], [4.757, 2.719, 12.234], [0.621, 7.326, 5.951], [3.986, 5.574, 9.331], [3.302, 4.744, 14.395], [5.318, 9.699, 9.878], [6.808, 9.504, 10.397], [2.228, 7.192, 5.74], [0.279, 8.739, 11.478], [4.264, 2.882, 5.901], [7.805, 0.562, 5.955], [8.265, 0.832, 7.5], [0.21, 2.223, 10.413], [5.285, 2.71, 9.499], [6.726, 4.975, 8.949], [6.435, 10.212, 5.951], [4.238, 3.925, 7.159], [1.605, 6.222, 11.385], [4.31, 6.599, 7.039], [1.277, 6.305, 9.765], [3.308, 7.849, 6.749], [1.799, 4.472, 13.799], [1.16, 7.668, 8.83], [9.927, 1.083, 9.528], [7.058, 3.302, 5.639], [8.125, 8.615, 10.284], [3.132, 6.774, 11.523], [5.545, 3.432, 5.022], [0.199, 7.421, 7.535], [7.462, 2.308, 18.192], [4.537, 7.533, 20.097], [9.833, 5.797, 18.366], [4.336, 4.115, 22.377], [0.454, 4.118, 23.852], [5.838, 9.332, 19.754], [3.103, 7.635, 18.495], [5.752, 5.87, 21.894], [3.222, 5.865, 22.089], [2.896, 0.614, 23.9], [9.846, 4.094, 20.234], [7.0, 2.364, 23.478], [8.572, 7.472, 18.516], [8.473, 5.866, 22.089], [7.001, 9.364, 23.478], [5.752, 3.839, 15.298], [1.835, 0.513, 19.606], [2.148, 2.644, 18.244], [8.145, 7.614, 23.901], [5.705, 4.118, 23.849], [5.749, 2.368, 21.892], [0.799, 2.394, 19.798], [1.751, 9.363, 23.479], [9.59, 2.794, 11.432], [7.087, 7.659, 19.972], [1.75, 5.864, 23.48], [4.337, 7.616, 22.378], [6.362, 9.057, 14.92], [4.624, 5.693, 18.096], [1.75, 2.364, 23.477], [0.455, 0.618, 23.851], [0.762, 5.343, 14.681], [9.588, 4.115, 22.377], [9.587, 7.617, 22.378], [0.454, 7.62, 23.854], [0.5, 2.369, 21.894], [4.846, 0.568, 16.453], [9.863, 0.753, 20.187], [5.98, 5.87, 19.729], [0.709, 5.863, 19.82], [3.223, 9.364, 22.089], [2.202, 0.55, 16.614], [3.296, 4.18, 18.816], [8.146, 0.614, 23.9], [1.885, 4.162, 20.235], [3.353, 0.921, 18.179], [4.625, 4.191, 20.3], [2.895, 7.612, 23.902], [3.222, 2.367, 22.088], [9.402, 0.368, 16.764], [8.472, 9.366, 22.089], [0.679, 9.977, 16.211], [2.896, 4.114, 23.903], [9.836, 7.509, 20.228], [9.586, 0.616, 22.376], [4.656, 0.683, 20.201], [6.031, 2.282, 19.736], [7.099, 4.089, 19.95], [4.336, 0.616, 22.376], [5.704, 0.619, 23.85], [0.502, 5.87, 21.895], [8.473, 2.366, 22.088], [5.704, 7.618, 23.853], [0.603, 9.315, 19.756], [0.501, 9.368, 21.893], [9.341, 9.378, 18.694], [6.971, 7.795, 12.38], [7.001, 5.864, 23.479], [5.751, 9.368, 21.894], [1.861, 7.661, 20.086], [4.64, 2.571, 18.297], [8.146, 4.114, 23.902], [8.559, 4.145, 18.514], [7.479, 7.735, 14.026], [6.691, 8.927, 17.761], [5.347, 9.315, 16.485], [9.263, 8.385, 13.993], [6.441, 6.278, 14.985], [10.252, 7.025, 14.984], [1.62, 0.906, 13.128], [8.783, 0.856, 18.441], [8.468, 4.14, 16.34], [7.317, 5.851, 18.175], [1.124, 8.23, 15.201], [9.277, 7.433, 16.478], [8.641, 5.96, 14.091], [1.837, 2.845, 13.85], [4.173, 2.559, 14.288], [0.451, 0.497, 14.471], [4.074, 7.85, 16.42], [7.147, 0.409, 19.651], [4.584, 5.771, 15.857], [4.221, 9.455, 18.395], [2.126, 5.828, 18.238], [1.446, 8.829, 17.912], [7.517, 4.508, 14.888], [3.314, 0.629, 13.67], [9.932, 2.454, 18.31], [7.906, 3.244, 13.466]]}, "run_times": ["melt and quench of 2 cells with the learned potential PET-MAD, 64 runs (170 atoms): 3,307 to 7,091 s each on 4 vCPUs (AMD EPYC, Intel Xeon).", "r²SCAN relaxation, 127 runs (170 atoms): 112 to 1,051 s each on 16 vCPUs (AMD EPYC, Intel Xeon).", "HSE06 single point, 4 runs (170 atoms): 429 to 949 s each on 16 vCPUs (AMD EPYC, Intel Xeon)."]}